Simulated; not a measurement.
{"formula": "Y6GeTe3S2", "space_group": "C2/m", "property": "band gap", "method": {"name": "HSE06, without phonons or spin–orbit coupling, but for the values that name the coupling", "program": "dft", "known_error": "In our tests HSE06 closed several narrow gaps, of up to 0.3 eV, and an optical one of 0.75 eV. A zero can also be false where the real crystal has a lower symmetry."}, "notes": ["The calculation keeps the crystal's symmetry, so it could miss a gap that needs orbitals or charges to order, or atoms to pair."], "structure": {"cell": {"a": 7.121, "b": 12.331, "c": 7.39, "beta": 108.7}, "sites": [["Y", "4i", 0.2642, 0, 0.7888], ["Y", "8j", 0.2379, 0.1671, 0.2122], ["Ge", "2a", 0, 0, 0], ["Te", "2d", 0, 0.5, 0.5], ["Te", "4h", 0, 0.1662, 0.5], ["S", "4g", 0, 0.3332, 0]], "relaxed_in": "r²SCAN+rVV10", "starting_structure": "a calculated one from the Alexandria database"}, "values": {"band_gap_eV": 0.0, "band_gap_with_spin_orbit_eV": 0.0}, "ground_state": {"method": "r²SCAN+rVV10", "program": "dft", "energy_above_hull_meV_per_atom": 17, "band_gap_eV": 0.0, "band_gap_with_spin_orbit_eV": 0.0, "magnetic_order": "none"}, "notes_on_the_results": {"notes": ["When HSE06 is made self-consistent with spin–orbit coupling, there is still no gap."]}, "run_times": {"this_property": ["HSE06 single point with band energies (12 atoms, 63 k-points, bands at 12 k-points): 46 s on 16 vCPUs (AMD EPYC).", "r²SCAN+SOC single point with band energies (12 atoms, 100 k-points, with a search for the band edges over many further k-points): 24 s on 16 vCPUs (AMD EPYC).", "HSE06+SOC single point with band energies (12 atoms, 63 k-points, bands at 4 k-points): 3.5 min on 32 vCPUs (AMD EPYC).", "r²SCAN single point (12 atoms, 32 k-points): 10 s on 4 vCPUs (AMD EPYC).", "r²SCAN single point (12 atoms, 288 k-points): 15 s on 16 vCPUs (AMD EPYC).", "r²SCAN single point with band energies (12 atoms, 160 k-points, bands at 241 k-points): 25 s on 16 vCPUs (AMD EPYC).", "Together these used 2.4 vCPU-hours."]}}